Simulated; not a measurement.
{"formula": "BaSrBi2O6", "space_group": "P2_1", "property": "refractive index and optical absorption", "method": {"name": "r²SCAN by independent particles, moved to HSE06's gap, without excitons, local fields, phonons or spin–orbit coupling", "program": "dft", "known_error": "In our tests on 54 crystals with direct gaps over 1.2 eV, it missed the refractive index measured below the gap by 3% on average, while Abbe numbers were about a quarter too high, and absorption near the edge was often only half the measured."}, "notes": ["The onsets share the error of HSE06's gap. In our tests on 150 semiconductors to which it gave 1 to 4 eV, HSE06 missed the measured gap by 0.3 eV on average, and was up to about 1 eV too narrow in ionic ones.", "Coordinates of k are in the reciprocal axes of the conventional cell.", "The remaining notes are on the crystal's structure and ground state.", "With spin–orbit coupling a gap in r²SCAN is usually too narrow, so it needn't be nearer the real one than the gap without."], "caution": "Some of these results are doubtful; see the notes after them.", "structure": {"cell": {"a": 6.044, "b": 6.135, "c": 8.67, "beta": 90.56}, "sites": [["Ba", "2a", 0.2417, 0, 0.0014], ["Sr", "2a", 0.2616, 0.9242, 0.5], ["Bi", "2a", 0.2472, 0.4691, 0.2604], ["Bi", "2a", 0.2482, 0.4681, 0.7407], ["O", "2a", 0.0378, 0.7737, 0.7784], ["O", "2a", 0.0523, 0.7549, 0.2186], ["O", "2a", 0.1491, 0.5071, 0.4962], ["O", "2a", 0.3175, 0.4534, 0.0224], ["O", "2a", 0.4436, 0.193, 0.3128], ["O", "2a", 0.4763, 0.1717, 0.6884]], "relaxed_in": "r²SCAN", "starting_structure": "a guess, made by putting other elements into another crystal's structure, and relaxing or resizing it with learned potentials"}, "values": {"refractive_index_at_long_wavelengths": 2.52, "electronic_permittivity": 6.35, "refractive_index_at_589_nm": 4.46, "refractive_index_at_589_nm_by_polarisation": {"at 17° from a": 4.08, "at 16° from c": 4.55, "along b": 4.76}, "birefringence_at_long_wavelengths": 0.062, "birefringence_at_589_nm": 0.678, "abbe_number": null, "onset_of_direct_absorption_at_1_per_μm_eV": 1.99, "onset_above_band_gap_eV": 0.82, "onset_of_direct_absorption_at_10_per_μm_eV": 2.04, "direct_absorption_at_589_nm_per_μm": 27, "efficiency_of_an_ideal_solar_cell_0.5_μm_thick_by_direct_absorption_percent": 11.6}, "ground_state": {"method": "r²SCAN", "program": "dft", "energy_above_hull_meV_per_atom": 4, "magnetic_order": "none"}, "notes_on_the_results": {"notes": ["Every transition is moved up by 0.57 eV, which makes the least direct gap 1.99 eV, as in HSE06. The band gap in HSE06 is 1.17 eV, and without phonons nothing is absorbed between the two.", "The transition across r²SCAN's least direct gap, at a point near k = (0.43, 0.02, −0.37), is allowed: its Kane energy 2|p|²/m is 1.23 eV, as a mean over polarisations.", "The polarisations' onsets lie close together: their spread, from where one reaches 1 per μm to where all do, is 0.04 eV.", "Up to 9 eV, the mean ε₂, smoothed, has peaks of 13 at 2.2 eV, 3.0 at 4.1 eV, 5.0 at 5.5 eV and 5.1 at 7.1 eV.", "Light of 589 nm lies above the direct gap, so the index there is the real part of a complex one, which we haven't tested and which can change fast with the wavelength. The mean index doesn't rise from 656 nm to 486, where it is 3.34 and 1.53, so it has no Abbe number.", "Sunlight (AM1.5G) offers 41.2 mA/cm² above the band gap of 1.17 eV, of which a film 500 nm thick on a mirror, with no reflection at its front, absorbs 14.7 by direct transitions. With only the radiative loss of a perfect absorber with that gap, a film's efficiency would be 11.6%. With so indirect a gap a real film also absorbs with a phonon's help, as silicon does, and could be far more efficient.", "Spin–orbit coupling, which is left out, narrows the least direct gap by 0.14 eV, and may move the onsets by as much.", "The remaining notes are on the crystal's structure and ground state.", "At its size, the gap in r²SCAN is typically 20 to 40% too narrow, by our tests, and can be under half the real one."]}, "run_times": {"this_property": ["HSE06 single point with band energies, 2 runs (20 atoms, 60 k-points): 88 s (bands at 1 k-point) and 1.9 min (bands at 8 k-points) on 16 vCPUs (AMD EPYC).", "r²SCAN single point with independent-particle optics, 2 runs (20 atoms, 96 k-points): 29 s (1 k-point for the optics, 47 empty bands) and 12 min (86 empty bands) on 16 vCPUs (AMD EPYC).", "Together these used 4.3 vCPU-hours."]}}